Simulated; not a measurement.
{"formula": "PbCdIn2Br6", "space_group": "P4mm", "property": "band gap", "method": {"name": "HSE06, without phonons or spin–orbit coupling, but for the values that name the coupling", "program": "dft", "known_error": "In our tests on ten halides of Tl or Pb, HSE06 without spin–orbit coupling missed the measured gap by 0.3 eV on average, either way."}, "notes": ["The change that spin–orbit coupling makes to the gap is from HSE06 made self-consistent with it.", "In our tests on five halides of Tl or Pb, HSE06's gap with the coupling was 0.4 to 1.0 eV narrower than the measured one."], "caution": "The crystal's structure or ground state is in some doubt; see the notes after the results.", "values": {"band_gap_eV": 3.0, "gap_type": "indirect", "valence_top_at": "A", "conduction_bottom_at": "X", "least_direct_gap_eV": 3.42, "least_direct_gap_at": "X", "band_gap_with_spin_orbit_eV": 2.54, "least_direct_gap_with_spin_orbit_eV": 2.95}, "structure": {"cell": {"a": 7.766, "c": 6.037}, "sites": [["Pb", "1a", 0, 0, 0], ["Cd", "1b", 0.5, 0.5, 0.0137], ["In", "2c", 0.5, 0, 0.5806], ["Br", "1a", 0, 0, 0.4725], ["Br", "1b", 0.5, 0.5, 0.4379], ["Br", "4d", 0.2618, 0.2618, 0.8855]], "relaxed_in": "r²SCAN+rVV10", "starting_structure": "a calculated one from the Alexandria database"}, "ground_state": {"method": "r²SCAN+rVV10", "program": "dft", "energy_above_hull_meV_per_atom": 105, "band_gap_eV": 2.61, "band_gap_with_spin_orbit_eV": 2.2, "magnetic_order": "none"}, "notes_on_the_results": {"notes": ["The remaining notes are on the crystal's structure and ground state.", "The crystal's strongest bonds, judged by their lengths, formed layers before its relaxation, and now form a three-dimensional network."]}, "run_times": {"this_property": ["HSE06 single point with band energies, 2 runs (10 atoms, bands at 4 k-points): 21 s (36 k-points) and 31 s (3×3×3 k-mesh) on 16 vCPUs (Intel Xeon).", "HSE06+SOC single point with band energies (10 atoms, 3×3×3 k-mesh, bands at 4 k-points): 40 s on 32 vCPUs (AMD EPYC).", "Together these used 35 vCPU-minutes."]}}